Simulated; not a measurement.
{"reaction": "TeI2 + H2O → TeI(OH) + HI", "what": "Exchange of I in tellurium diiodide with H2O, in the gas", "ligands": {"OH": "hydroxo"}, "about": "Each species is calculated as one uncharged molecule in vacuum, in its lowest form found, whatever its form in a real solid, liquid or vapour. Molecules are chosen to fill series, and some have never been made.", "series": ["Exchange of I in MI2 with H2O, in the gas", "Exchange of X in TeX2 with H2O, in the gas"], "method": {"program": "The DFT code, in Gaussian basis sets, with all electrons and scalar relativity (X2C).", "structures": "Shapes, conformers and spins were searched with the learned potential OrbMol-v2. The lowest few of each spin were then relaxed in PBE0-D3(BJ), which also gave the harmonic vibrations. That used x2c-TZVPPall on C and H, and the energies' basis on other atoms.", "energies": "Single points on those structures, each with a search for lower electronic states, in x2c-TZVPPall (quadruple zeta from K on) with added diffuse functions, and with no counterpoise correction. Open shells are unrestricted, and so is a singlet where that lowers it. Each species has the spin that is lowest in ωB97M-V, which is the main method. ωB97M(2) is a double hybrid.", "CCSD(T)": "On restricted Hartree–Fock orbitals, in x2c-TZVPPall, plus MP2's change on going to x2c-QZVPPall with added diffuse functions. Hf to Hg instead have cc-pwCVTZ-PP and cc-pwCVQZ-PP, with core potentials. The valence is correlated, with any shells just under it, and the rest is frozen. It isn't extrapolated to a complete basis.", "thermal_terms": "An ideal gas at 1 bar, of rigid rotors with PBE0-D3(BJ)'s unscaled harmonic vibrations. The entropy of modes under about 100 cm⁻¹ is damped by Grimme's formula. Only one conformer counts, so entropies and free energies of floppy molecules are rough. All the methods share these terms, and the spin–orbit shift.", "charges_and_bond_orders": "Intrinsic charges and spin populations come from the DFT code's own form of intrinsic atomic orbitals, and bond orders are Wiberg–Mayer indices in similar orbitals.", "spin_orbit_coupling": "Its shift is that of self-consistent two-component PBE0, in a triple-zeta basis with spin–orbit core potentials on heavy atoms. A light degenerate radical has its first-order lowering instead, and a free F, Cl or Br atom has its hydride's shift plus that lowering (an atom's from the DFT code's built-in PBE atom)."}, "check_against_measurements": "This reaction counts as unchecked, as the check had too few cases like it. On 30 measured exchange enthalpies (nearly all the mean, per ligand, of replacing all of a centre's halides, methyls or hydrides with HF or water), ωB97M-V is off by a mean of 5 kJ/mol (11%), and passes the marks that were set beforehand.", "check_of_the_search": "Of 139 random reactions that were searched again, with 2.5 times the effort and other random starts, 0 of 263 species and 2 of 32 saddles came out over 4 kJ/mol lower. The largest fall in a barrier was 41 kJ/mol (13%). The reaction enthalpies moved by a mean of 0.1 kJ/mol (0.04%). That leaves out 1 whose repeat hadn't ended.", "products_less_reactants": {"enthalpy_at_298_K_kJ_per_mol": {"ωB97M-V": 91.9, "PBE0-D3(BJ)": 102.4, "r²SCAN-D4": 91.7, "ωB97M(2)": 93.7, "CCSD(T)": 96.5}, "agreement": "The 5 values agree on its sign. They span 11 kJ/mol, or 12% of ωB97M-V's.", "its_parts_kJ_per_mol": {"ωB97M-V electronic energy": 99.6, "spin–orbit shift": 2.2, "PBE0-D3(BJ) zero-point energy": -8.0, "heating to 298 K": -1.8}, "PBE0-D3(BJ)_entropy_at_298_K_J_per_mol_K": 6, "ωB97M-V_Gibbs_energy_at_1_bar_kJ_per_mol": {"298 K": 90, "500 K": 88, "700 K": 85}, "D3(BJ)_dispersion's_part_of_PBE0's_value_kJ_per_mol": 3.5}, "barrier": {"path": "One step, in the reactant's spin, in which one molecule of the co-reactant binds to the centre, and passes a hydrogen to the leaving ligand's donor atom. No other mechanism was searched, and one may be faster. Any complex of the two reactants isn't calculated here. Where a Lewis acid meets a base such as NH3 or H2O, the barrier from their complex can be higher by 100 kJ/mol or more.", "search": "It's the lowest found in 16 tries with the learned potential OrbMol-v2, refined in PBE0-D3(BJ). It was followed downhill to both sides in PBE0-D3(BJ) too.", "check_against_measurements": "This kind of step is unchecked, as the check had no such case. A check on 9 measured activation energies (of β-hydride elimination from alkyls of B, Al and Ga, and of the decay of SiH4, Si2H6 and GeH4) missed its marks, as only 5 gave a saddle in PBE0. With ωB97M-V added for such saddles, 9 of the same cases give one, and ωB97M-V is off by a mean of 10 kJ/mol (6.3%), and most on Si2H6, whose saddle lies under its products. Its changes between like molecules are 83% off, and too few are clear for a verdict.", "from_the_separate_reactants_to_the_saddle_without_tunnelling": {"enthalpy_at_298_K_kJ_per_mol": {"ωB97M-V": 142.6, "PBE0-D3(BJ)": 132.5, "r²SCAN-D4": 121.7, "ωB97M(2)": 146.1, "CCSD(T)": 150.4}, "agreement": "The 5 values agree on its sign. They span 29 kJ/mol, or 20% of ωB97M-V's.", "its_parts_kJ_per_mol": {"ωB97M-V electronic energy": 151.0, "spin–orbit shift": -6.3, "PBE0-D3(BJ) zero-point energy": 3.5, "heating to 298 K": -5.5}, "PBE0-D3(BJ)_entropy_at_298_K_J_per_mol_K": -146, "ωB97M-V_Gibbs_energy_at_1_bar_kJ_per_mol": {"298 K": 186, "500 K": 217, "700 K": 248}, "D3(BJ)_dispersion's_part_of_PBE0's_value_kJ_per_mol": -7.7}, "saddle_in_PBE0-D3(BJ)": {"imaginary_wavenumber_cm⁻¹": 142, "breaking": [{"bond": "O–H", "length_Å": 1.039, "order": 0.58}, {"bond": "Te–I", "length_Å": 3.526, "order": 0.29}], "forming": [{"bond": "I–H", "length_Å": 2.131, "order": 0.3}, {"bond": "Te–O", "length_Å": 2.184, "order": 0.46}], "moving_hydrogen's_intrinsic_charge_e": 0.32, "centre's_intrinsic_charge_e": 0.47, "atoms_Å": "Te 0.000 0.000 0.000; I 1.321 0.488 2.247; I -2.762 0.548 2.121; O -1.512 1.484 -0.533; H -2.171 1.414 0.266; H -1.150 2.378 -0.575"}}, "rates": {"method": "Transition-state theory for this one path, with no tunnelling or recrossing, for a free precursor molecule in 100 Pa of the co-reactant. It's capped where the step or its reverse would outrun the collisions of hard spheres 5 Å across. Where the two bind by over about 90 kJ/mol, most of the precursor can be held as their complex, and reacts more slowly than this. It's the forward rate alone, in the high-pressure limit, so a small molecule at a reactor's pressure can be far slower, and a surface far faster. The rates aren't checked against measurements, and an error of 10 kJ/mol changes one 8-fold at 300 °C. The methods share their entropies, whose error can be tenfold too, and isn't in the spread.", "200 °C": {"log10_of_the_rate_per_s": {"ωB97M-V": -13.5, "PBE0-D3(BJ)": -12.4, "r²SCAN-D4": -11.2, "ωB97M(2)": -13.9, "CCSD(T)": -14.4}, "spread_across_methods_in_powers_of_ten": 3.2, "in_ωB97M-V": {"set_by": "the saddle", "ΔH_kJ_per_mol": 142, "log10_of_the_prefactor_of_exp(−ΔH/RT)_per_s": 2.2}}, "300 °C": {"log10_of_the_rate_per_s": {"ωB97M-V": -10.7, "PBE0-D3(BJ)": -9.8, "r²SCAN-D4": -8.8, "ωB97M(2)": -11.0, "CCSD(T)": -11.4}, "spread_across_methods_in_powers_of_ten": 2.6, "in_ωB97M-V": {"set_by": "the saddle", "ΔH_kJ_per_mol": 142, "log10_of_the_prefactor_of_exp(−ΔH/RT)_per_s": 2.3}}, "400 °C": {"log10_of_the_rate_per_s": {"ωB97M-V": -8.7, "PBE0-D3(BJ)": -8.0, "r²SCAN-D4": -7.1, "ωB97M(2)": -9.0, "CCSD(T)": -9.4}, "spread_across_methods_in_powers_of_ten": 2.2, "in_ωB97M-V": {"set_by": "the saddle", "ΔH_kJ_per_mol": 143, "log10_of_the_prefactor_of_exp(−ΔH/RT)_per_s": 2.3}}}, "species": [{"species": "TeI2", "name": "tellurium diiodide", "formula": "I2Te", "spin": "singlet", "starts_relaxed": {"by the learned potential": 8, "by DFT, until clearly higher": 3}, "in_PBE0-D3(BJ)": {"bonds_to_the_centre": [{"ligand": "I", "count": 2, "distances_Å": {"Te–I": 2.681}, "bond_order": 0.99, "relaxed_force_constant_N_per_m": 165, "ligand's_intrinsic_charge_e": -0.1}], "angles_degrees": {"I–Te–I": [101]}, "centre's_charge_e": {"intrinsic": 0.21, "Bader": 0.36}, "dipole_moment_D": 0.76, "highest_filled_level_eV": -6.37, "orbital_gap_eV": 3.23, "zero_point_energy_kJ_per_mol": 2.9, "entropy_at_298_K_J_per_mol_K": 339, "strongest_harmonic_infrared_bands_[cm⁻¹,km/mol]": [[210, 16]], "atoms_Å": "Te 0.000 0.000 0.000; I 1.402 -2.103 0.894; I -2.457 -0.579 0.902"}}, {"species": "H2O", "name": "water", "formula": "H2O", "smiles": "O", "spin": "singlet"}, {"species": "TeI(OH)", "name": "hydroxoiodotellurium", "formula": "HIOTe", "spin": "singlet", "starts_relaxed": {"by the learned potential": 24, "by DFT, until clearly higher": 3}, "in_PBE0-D3(BJ)": {"bonds_to_the_centre": [{"ligand": "I", "count": 1, "distances_Å": {"Te–I": 2.685}, "bond_order": 0.98, "relaxed_force_constant_N_per_m": 164, "ligand's_intrinsic_charge_e": -0.15}, {"ligand": "OH", "count": 1, "distances_Å": {"Te–O": 1.951}, "bond_order": 0.84, "relaxed_force_constant_N_per_m": 333, "ligand's_intrinsic_charge_e": -0.4}], "angles_degrees": {"I–Te–O": [100]}, "centre's_charge_e": {"intrinsic": 0.55, "Bader": 0.76}, "dipole_moment_D": 1.54, "highest_filled_level_eV": -6.33, "orbital_gap_eV": 3.75, "zero_point_energy_kJ_per_mol": 37.5, "entropy_at_298_K_J_per_mol_K": 328, "strongest_harmonic_infrared_bands_[cm⁻¹,km/mol]": [[214, 8], [404, 86], [627, 79], [1021, 58], [3866, 114]], "atoms_Å": "Te 0.000 0.000 0.000; I 1.600 -1.689 1.340; O -1.283 -1.272 -0.737; H -0.926 -1.635 -1.552"}}, {"species": "HI", "name": "hydrogen iodide", "formula": "HI", "smiles": "I", "spin": "singlet"}], "run_times": ["search over shapes, conformers and spins, with the learned potential OrbMol-v2, 4 runs (2 to 4 atoms): 10 to 18 s each on 4 vCPUs (AMD EPYC).", "PBE0-D3(BJ) relaxations and vibrations, in the DFT code, 4 runs (2 to 4 atoms): 7 to 307 s each on 4 vCPUs (AMD EPYC).", "single points in four functionals, with PBE0's charges and bond orders, in the DFT code, 5 runs (2 to 6 atoms): 8 to 512 s each on 4 vCPUs (AMD EPYC).", "PBE0 single points without and with spin–orbit coupling, in the DFT code, 5 runs (2 to 6 atoms): 3 to 35 s each on 4 vCPUs (AMD EPYC).", "CCSD(T) in a triple-zeta basis, and MP2 in a quadruple-zeta one, in the DFT code, 2 runs (3 to 4 atoms): 17 to 21 s each on 8 vCPUs (AMD EPYC).", "CCSD(T) in a triple-zeta basis, and MP2 in a quadruple-zeta one, in the DFT code, 2 runs (2 to 3 atoms): 3 s each on 4 vCPUs (AMD EPYC).", "search for the saddle point, with the learned potential OrbMol-v2 (6 atoms): 103 s on 4 vCPUs (AMD EPYC).", "PBE0-D3(BJ) saddle search and vibrations, in the DFT code (6 atoms): 985 s on 4 vCPUs (AMD EPYC).", "CCSD(T) in a triple-zeta basis, and MP2 in a quadruple-zeta one, in the DFT code (6 atoms): 58 s on 16 vCPUs (AMD EPYC)."]}